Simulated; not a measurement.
{"formula": "Ca5Ga2As6", "space_group": "Pbam", "property": "point defect", "of": {"defect": "C on As's site", "site": ["As", "4g", 0.1613, 0.8185, 0]}, "method": {"name": "HSE06 supercell at one k-point, with the atoms held where r²SCAN left them after a search in PBEsol, and corrected for its size", "program": "VASP 6.6.1, with our DFT code for the band gap and the permittivities, and pydefect 0.10.1 for the correction"}, "notes": ["Charges from +1 to −1 were calculated, in a supercell of 78 atoms whose images lie 11.4 Å apart. There, at one mean-value k-point, away from Γ, VASP relaxed twelve defect structures with PBEsol, and then, with r²SCAN, the best at each charge that the defect held. A relaxation stops, often at its first step in the second functional, once it is predicted to gain under 4 meV more in the first or 8 meV in the second, and that gain is counted. One that runs out of steps may have up to 50 meV left. The size correction (after Kumagai and Oba) uses a static permittivity of 15.6 to 19.2 by axis, from our DFT code's perturbation theory with r²SCAN. That functional gives this crystal a direct gap of only 0.39 eV, so the permittivity is a rough one, from a coarse k-mesh that avoids the points of high symmetry. Of three sites it is on the one that is lowest at a charge of −1, by 0.13 and 0.48 eV in PBEsol. Its other charges were started only there, and on another site its levels may differ.", "Only the nearest neighbours are listed, so longer bonds may be left out."], "caution": "Some of these results are doubtful; see the notes after them.", "values": {"host_band_gap_eV": 0.7, "stable_charges": [0, -1], "further_charges_may_be_stable": true, "transition_levels": [{"charges": "0/-1", "above_valence_band_eV": null, "below_conduction_band_eV": null}]}, "structure": {"cell": {"a": 11.38, "b": 13.171, "c": 4.144}, "sites": [["Ca", "2a", 0, 0, 0], ["Ca", "4g", 0.0888, 0.2518, 0], ["Ca", "4g", 0.175, 0.5145, 0], ["Ga", "4h", 0.1723, 0.7121, 0.5], ["As", "4g", 0.1613, 0.8185, 0], ["As", "4h", 0.019, 0.407, 0.5], ["As", "4h", 0.1561, 0.0976, 0.5]], "relaxed_in": "r²SCAN", "starting_structure": "a measured one from the Crystallography Open Database"}, "ground_state": {"method": "r²SCAN", "program": "our DFT code", "energy_above_hull_meV_per_atom": 0, "magnetic_order": "none"}, "notes_on_the_results": {"notes": ["VASP then ran HSE06 on two of the defect's structures and on the perfect cell, with the atoms held. Those are the states that were stable in r²SCAN or might become so, and the hybrid hasn't tested any other charge. The valence-band top is the perfect cell's highest level, moved by r²SCAN's step from its k-point to the true top, and the gap of 0.7 eV is HSE06's by our DFT code.", "As the Fermi level rises through the gap, the defect's charge goes from 0 to −1. (0/−1) isn't settled: at a charge of 0, not every starting structure settled in the search for a distortion that traps its hole. It isn't known whether the defect can turn positive.", "Counting from the valence-band top, the study from r²SCAN's energies, in the same gap, has (0/−1) not settled.", "At a charge of −1, it has 2 Ga at 2.02 Å and 3 Ca at 2.66 to 2.99 Å, where As had 2 Ga at 2.50 Å and 3 Ca at 2.98 to 3.01 Å.", "In HSE06 some of the charge is in a band at a charge of 0, so that state is left out.", "These further numbers aren't settled. A state at a charge of 0 isn't counted, since some of the charge is in a band. If it is counted, then by HSE06's own states, at 0 and −1, (0/−1) lies 0.01 eV inside the valence band. The energy of a hole in a wide orbital depends on the cell. At its one k-point, the perfect crystal's highest filled level lies 0.25 eV below the valence-band top, and the hole gains up to 0.07 eV by exchange with itself.", "The remaining notes are on the crystal's structure and ground state.", "In r²SCAN, a gap as narrow as this crystal's is often half the real one, or less."], "on_the_method": {"known_error": "Only two deep acceptors' levels were checked, which were 0.06 and 0.13 eV deeper than measured."}}, "run_times": {"this_property": ["Our DFT code, r²SCAN single point (26 atoms, 20 k-points): 24 s on 4 vCPUs (AMD EPYC).", "Our DFT code, HSE06 single point with band energies (26 atoms, 24 k-points, bands at 2 k-points): 5.7 min on 32 vCPUs (AMD EPYC).", "Our DFT code, r²SCAN single point with band energies (26 atoms, 32 k-points, bands at 4 k-points): 29 s on 4 vCPUs (AMD EPYC).", "Our DFT code, r²SCAN DFPT permittivity and Born charges with their ground state (26 atoms, 12 k-points): 6.8 min on 16 vCPUs (AMD EPYC).", "Our DFT code, r²SCAN DFPT Γ-point phonons with their ground state (26 atoms, 12 k-points): 34 min on 16 vCPUs (AMD EPYC).", "pydefect, finite-size charge corrections, 19 runs: 2 to 4 s each on 4 vCPUs (AMD EPYC), summing to 44 s.", "Its runs, timed or not, include those on the perfect crystal, and the semilocal search for the defect's structures."]}}